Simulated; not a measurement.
{"formula": "Zr5Sn3O", "space_group": "P6_3/mcm", "property": "electric field gradients and quadrupole couplings", "method": {"name": "r²SCAN", "program": "dft", "known_error": "In our tests on 74 crystals, 83 quadrupole couplings of various elements lay typically 10% from the measured ones, and within 25% four times in five, though small ones can be far off."}, "notes": ["The gradients are for atoms at rest. Vzz is the tensor's principal value of largest size. A coupling is the size of eQVzz/h, for the isotope's tabulated quadrupole moment Q (Stone, IAEA, INDC(NDS)-0833, 2021). A site's number counts its element's sites in the structure's order.", "Spin–orbit coupling is left out, which can move the gradients at and beside Sn. In our tests it moved some heavy elements' by next to nothing, and Bi's in Bi₂Se₃ by over half."], "caution": "Some of these results are doubtful; see the notes after them.", "values": {"sites": {"Zr1": {"Vzz_1e21_V_per_m2": -1.73, "asymmetry": 0.0, "isotope": "91Zr", "quadrupole_coupling_size_MHz": 7.37, "highest_NQR_line_MHz": 2.21}, "Zr2": {"Vzz_1e21_V_per_m2": -5.34, "asymmetry": 0.07, "isotope": "91Zr", "quadrupole_coupling_size_MHz": 22.7, "highest_NQR_line_MHz": 6.81}, "Sn": {"Vzz_1e21_V_per_m2": -14.1, "asymmetry": 0.94}, "O": {"Vzz_1e21_V_per_m2": -0.34, "asymmetry": 0.0, "Vzz_axis": "along c", "isotope": "17O", "quadrupole_coupling_size_MHz": 0.212, "highest_NQR_line_MHz": 0.064}}}, "structure": {"cell": {"a": 8.449, "c": 5.752}, "sites": [["Zr", "4d", "1/3", "2/3", 0], ["Zr", "6g", 0.2302, 0, 0.25], ["Sn", "6g", 0.5976, 0, 0.25], ["O", "2b", 0, 0, 0]], "relaxed_in": "r²SCAN", "starting_structure": "a calculated one from the Materials Project"}, "ground_state": {"method": "r²SCAN", "program": "dft", "energy_above_hull_meV_per_atom": 13, "magnetic_order": "none"}, "notes_on_the_results": {"notes": ["By Löwdin's projections, O's p orbital along the axis of Vzz holds 1.66 electrons, and the two across it 1.65 each on average. These counts move charge from anions to cations, so they compare only between sites with like neighbours, and to about 0.03 electron. In our tests an imbalance of under 0.2 electron followed the gradient poorly.", "At Zr1, Zr2 and Sn, a coarser mesh of k-points may change the gradient by up to a quarter, or by 0.04 × 10²¹ V/m² where it is small.", "Where the asymmetry is near 1, Vzz's sign and axis say little."]}, "run_times": {"this_property": ["r²SCAN single point with electric field gradients, 2 runs (18 atoms): 10 s (324 k-points) and 13 s (704 k-points) on 16 vCPUs (AMD EPYC).", "r²SCAN single point (18 atoms, 324 k-points): 15 s on 16 vCPUs (AMD EPYC).", "Together these used 10 vCPU-minutes."]}}